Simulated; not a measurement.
{"formula": "Sr2InN", "space_group": "P2_1/m", "property": "orbital make-up of the electronic states", "method": {"name": "r²SCAN+rVV10, with Löwdin's projections of the states", "program": "our DFT code", "known_error": "In our tests on 61 crystals, our DFT code and VASP agreed within 0.05 eV on a centre and 1 point on a share nine times in ten, but another choice of orbitals often changes a share by 10 to 60% of itself, and typically moves a centre by 0.1 eV, or by 0.3 for an early metal's d and 0.7 for a metal's p."}, "notes": ["Our DFT code projects the states on free atoms' orbitals, made orthogonal by Löwdin's method, and our own script averages over energy, so counts and shares are approximate.", "A shell's centre is the mean energy of the middle 80% of its filled states, over all its element's atoms, and its marks are the means around their 10% and 90% points. Its count includes its share of the bonds, so a formally empty shell has one too.", "What a shell has below the lowest energy that is counted, as in the 2s bands of N, O and F, is left out, so its count can be short.", "Energies are from the Fermi level, and states are counted down to −12 eV, or −17 for In 5s. A shell may have gaps between its marks, so its centre is a mean and needn't be a level. Weight in a distant band can pull a mark far out, and the centre too.", "Densities of states are of both spins, and are converged to about 5%, except beside narrow peaks and in dips. Those at the Fermi level are averaged over about 0.1 eV, so beside a steep edge they take in its tail.", "The rest of the states lies in shells that aren't named, such as most elements' outer s, or in no orbital, as between the atoms. Most metals' empty p shells aren't projected on, so their neighbours' counts and shares take in part of that weight.", "The empty d shell of Sr is projected on for the shares, and not for the counts.", "The d shell of Sr is wide enough to take in part of the neighbours' states, so its weight at the Fermi level can be too high.", "These states are calculated without spin–orbit coupling, which would split In 5p."], "caution": "The crystal's structure or ground state is in some doubt; see the notes after the results.", "structure": {"cell": {"a": 6.493, "b": 3.825, "c": 9.226, "beta": 108.33}, "sites": [["Sr", "2e", 0.007, 0.25, 0.3381], ["Sr", "2e", 0.4794, 0.25, 0.6502], ["In", "2e", 0.3183, 0.25, 1.0023], ["N", "2e", 0.7571, 0.25, 0.5084]], "relaxed_in": "r²SCAN+rVV10", "starting_structure": "a calculated one from the Alexandria database"}, "values": {"filled_shells": {"In 5s": {"electrons_per_atom": 1.5, "centre_eV": -4.81, "lower_mark_eV": -7.0, "upper_mark_eV": -2.3}, "In 5p": {"electrons_per_atom": 2.2, "centre_eV": -1.45, "lower_mark_eV": -5.1, "upper_mark_eV": -0.2}, "N 2p": {"electrons_per_atom": 4.8, "centre_eV": -1.1, "lower_mark_eV": -1.8, "upper_mark_eV": -0.7}}, "states_at_the_fermi_level_per_eV_per_atom": 0.26, "mean_states_per_eV_per_atom_in_ranges_from_the_fermi_level": {"−1.5 to 0 eV": 1.0, "−0.3 to 0 eV": 0.35, "0 to 0.3 eV": 0.23, "0 to 1.5 eV": 0.29}, "shares_at_the_fermi_level_percent": {"In 5p": 62, "Sr 4d": 19, "In 5s": 8, "N 2p": 7, "the rest": 5}, "states_at_the_fermi_level_per_eV_per_atom_of_its_element": {"Sr 4d": 0.096, "In 5s": 0.085, "In 5p": 0.64, "N 2p": 0.07}}, "ground_state": {"method": "r²SCAN+rVV10", "program": "our DFT code", "energy_above_hull_meV_per_atom": 81, "magnetic_order": "antiferromagnetic"}, "notes_on_the_results": {"notes": ["Within 1.5 eV of the Fermi level the density of states, per eV and atom and averaged over about 0.1 eV, is highest (2.97) at −0.90 eV. It stays above half of that from −1.03 to −0.73 eV. Within 1.5 eV of the Fermi level it is lowest (0.074) at +1.40 eV.", "The remaining notes are on the crystal's structure and ground state.", "Another structure of this formula, one built by analogy with a form of Ca₂InN, in space group Cmcm, lies 61 meV per atom below the crystal.", "Only some starts reach its moments, and DFT often gives such a metal moments that the real one lacks, so this one's may not be real."]}, "run_times": {"this_property": ["Our DFT code, r²SCAN+rVV10 single point with density of states, 2 runs (8 atoms, 216 k-points, 1,496-point k-mesh for the density of states, spin-polarised): 95 s each on 16 vCPUs (AMD EPYC).", "Of these, the runs added for the analysis of the shells (methods run: r²SCAN+rVV10) used 25 vCPU-minutes.", "Of these, the runs added for the analysis of the Fermi level (methods run: r²SCAN+rVV10) used 25 vCPU-minutes.", "A calculation may also rest on runs that weren't added for it."]}}